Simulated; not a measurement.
{"material": "amorphous Fe₅₆Co₂₇B₁₇", "nominal_atomic_percent": {"B": 17.0, "Co": 27.0, "Fe": 56.0}, "how_its_cells_were_made": "The learned potential PET-OMat-S 1.0 cooled 4 melts of about 100 atoms (starting temperature 2700 to 3000 K) at 74 to 81 K/ps, with its pressure corrected to DFT's, to 45% of their starting temperature, and then to 300 K in a few ps. VASP, in r²SCAN at one k-point, with collinear spin from a ferromagnetic start, then relaxed each glass's atoms and volume at 0 K. So fast a quench leaves more disorder than a real glass has, and the composition may really crystallise or unmix.", "cell": "Number 2 of 4. One cell's values scatter about the glass's.", "atoms_in_the_cell": {"B": 17, "Co": 27, "Fe": 56}, "structure": {"method": "A learned potential's quench, relaxed in r²SCAN by VASP.", "cubic_cell_side_angstrom": 10.198, "positions_angstrom": {"B": [[7.19, 9.66, 7.93], [5.63, 4.23, 5.84], [3.66, 8.75, 9.64], [7.42, 0.87, 1.72], [9.14, 6.28, 9.26], [10.01, 2.32, 8.0], [8.15, 9.26, 4.22], [3.62, 0.64, 1.64], [7.67, 6.39, 5.36], [2.01, 8.87, 8.81], [3.52, 6.16, 6.8], [0.89, 7.88, 1.43], [6.27, 6.95, 7.96], [1.92, 9.91, 7.32], [6.91, 8.09, 0.56], [1.72, 3.1, 6.06], [7.18, 4.32, 1.89]], "Co": [[6.88, 6.49, 2.02], [8.21, 2.99, 8.69], [4.55, 2.45, 1.0], [8.45, 4.81, 0.27], [2.23, 7.7, 6.97], [4.31, 7.19, 8.47], [8.33, 2.63, 1.24], [0.84, 1.28, 6.6], [0.68, 7.06, 8.71], [8.61, 1.01, 3.47], [3.94, 8.14, 5.28], [2.27, 9.46, 0.8], [9.31, 6.33, 7.03], [4.73, 6.66, 3.35], [6.35, 6.42, 9.88], [5.59, 0.11, 1.29], [8.64, 7.31, 3.68], [7.68, 4.38, 6.14], [2.94, 2.03, 4.87], [6.43, 0.32, 3.63], [3.98, 0.64, 9.62], [6.42, 2.55, 2.61], [6.27, 3.92, 10.08], [4.47, 1.47, 3.28], [5.91, 8.53, 6.85], [6.42, 7.98, 4.41], [2.0, 0.53, 2.94]], "Fe": [[4.26, 5.38, 0.06], [2.46, 8.01, 2.96], [8.0, 9.84, 0.11], [1.36, 5.44, 6.57], [4.44, 9.26, 3.15], [7.21, 0.13, 5.81], [8.93, 5.19, 2.5], [2.43, 7.14, 0.14], [5.65, 0.81, 7.65], [6.55, 1.56, 9.81], [2.13, 9.75, 5.17], [9.96, 0.75, 1.39], [0.11, 9.11, 3.0], [3.56, 4.03, 6.46], [1.12, 0.74, 8.96], [4.72, 0.17, 5.43], [0.68, 7.68, 5.09], [0.51, 5.69, 0.56], [6.17, 3.02, 7.52], [0.0, 2.7, 10.05], [8.62, 3.31, 3.99], [2.75, 2.94, 2.59], [8.09, 7.95, 8.69], [0.47, 3.55, 2.12], [2.82, 5.44, 2.29], [8.29, 8.22, 6.16], [4.72, 7.69, 1.15], [10.0, 3.67, 6.35], [5.11, 4.56, 2.04], [1.45, 4.26, 4.29], [1.78, 3.09, 8.2], [2.25, 4.07, 0.31], [5.51, 6.31, 5.92], [7.6, 5.26, 8.26], [8.88, 0.5, 8.19], [5.74, 9.0, 9.33], [9.51, 5.5, 4.86], [8.51, 1.98, 6.21], [6.09, 2.34, 5.1], [2.85, 6.14, 4.76], [0.58, 1.95, 4.27], [4.32, 4.08, 4.21], [0.12, 8.98, 9.99], [2.1, 1.7, 0.63], [7.43, 8.93, 2.3], [0.0, 4.6, 8.6], [5.18, 5.09, 7.9], [0.14, 8.9, 7.31], [3.29, 1.48, 7.1], [6.74, 5.07, 3.99], [8.96, 7.37, 1.01], [2.6, 5.4, 8.54], [3.82, 9.34, 7.59], [4.13, 3.06, 8.98], [9.73, 10.1, 5.26], [0.71, 6.43, 2.89]]}}, "density": {"method": "The volume that VASP's r²SCAN gave after the learned potential's quench.", "known_error": "Against 31 measured amorphous metals it was 3% high on average, and its root-mean-square error in a change was 9%.", "g_per_cm3": 7.68}}